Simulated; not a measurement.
{"fragment": "CH3", "formula": "CH3", "covered_by": "F*, 14 in the cell, or 13.0 a nm²", "face": "RuAl(100)", "about": "Part of a network of reactions for the thermal atomic layer deposition of RuAl on itself. The slab was cut from the crystal at rev-vdW-DF2's lattice (a = 2.993 Å), and is 8.8 Å thick, with its lowest 57% of atoms held and Al outermost. In rev-vdW-DF2 it had the lowest surface energy of 8 endings of 5 low-index faces that aren't polar, each in its smallest cell, at chemical potentials midway between those of the film's equilibria with its two neighbouring solids. In rev-vdW-DF2's tests of this slab with Cl, CO and an adatom, a finer k-mesh than the energies' moved an energy of adsorption by up to 0.02 eV (0.9%), a wider cell (where the site was the same) by 0.02 eV (0.9%), and more held layers by 0.02 eV (1.2%), where the percentages are of those energies' mean size.", "method": "Plane-wave PAW DFT in our DFT code. rev-vdW-DF2 made the structures and vibrations, from starts that learned potentials proposed, and r²SCAN+rVV10, optB88-vdW and RPBE are single points on those structures. optB88-vdW is close kin to rev-vdW-DF2, so their agreement shows little. RPBE has no dispersion, so it binds large fragments too weakly, to the slab and to each other. A star marks what is adsorbed. Energies are electronic, with no zero-point energy unless they say so. PET-MAD ran with D3 dispersion. The slab is Al48Ru36, with its lowest 48 atoms held, in a cell of 1.07 nm² by 25 Å, with a dipole correction. Its k-mesh is 2×2 shifted for structures and 3×3 for energies, which are extrapolated from a Gaussian smearing of 0.2 eV. Each energy had a search for lower electronic states. rev-vdW-DF2's also tested for a magnet, and the other methods have spin only where it found one. In a bond or a structure the slab's atoms are marked (s) and the layer's (l), and z is from the slab's highest atom under the layer alone. Atoms count as bonded within 1.22 times the sum of their covalent radii plus 0.1 Å, and hollows of different stacking aren't told apart. Wavenumbers are with the slab held still, so by the reduced mass the stretch of a bond to one of its atoms is too low, by up to about half where that atom is much the lighter. The layer is held still too, so the stretch of a heavy atom's bond to one of its light atoms can be several times too low. The layer's copies are spectators, and whatever the equation names is added to them. Every structure has that same count, which stay whole on the slab but are arranged anew, and its energy is taken against the layer alone, as its own search arranged it, which needn't be the lowest way. What is added can squeeze the spectators into the rest of a small cell, which can cost more than on a wide face at this coverage. Only a metal atom that is added, bare or in a complex, may bond to spectators, and not if one of its ligands is their like. Any other bond to one counts as another species, and so as another step. Whether such a layer would form, or last at a process's temperature, isn't tested here.", "the_layer_alone_in_rev-vdW-DF2": {"copies_by_their_bonds": {"F to 2 Al": 10, "F to 1 Al": 4}, "it_rebuilds_the_face": "It moves atoms of the slab by up to about 1.0 Å."}, "known_errors": ["Against 9 binding energies of H, O and small molecules on Ru, Rh and Ir, derived from measurements, the mean absolute error was 0.33 eV (29% of the mean size) in rev-vdW-DF2, 0.49 (43%) in r²SCAN+rVV10, 0.33 (29%) in optB88-vdW and 0.29 (25%) in RPBE. In rev-vdW-DF2, all of them were too strong. RPBE's error is mostly that of NH₃ and two alkanes, which it binds too weakly or not at all. In rev-vdW-DF2, 7 differences between them of over 0.2 eV (0.61 on average) were 25% off, and 100% had the right sign. So rev-vdW-DF2 missed our pass mark (0.2 eV and 25%, with differences under 50% off and 85% right in sign). Trends between faces are barely tested. No measured case had a halogen, a precursor or a large ligand, or was on Mo or a compound.", "That check is of clean faces. Among spectators only two values were checked, water's binding among O on Ru and CO's barrier to burning among O on Rh (with 0.44 of a layer, against the measured 0.5), and the mean absolute error was 0.18 eV (20% of the mean size) in rev-vdW-DF2, 0.33 (37%) in r²SCAN+rVV10, 0.18 (21%) in optB88-vdW and 0.27 (30%) in RPBE. These are too few for a pass.", "A lower arrangement may exist. A fragment that is no step's reactant has seldom had such a start.", "Of 161 random states and tops on covered faces, a search twice as long from another seed found one lower by over 0.1 eV for 29 (18%), by 1.12 eV at most, and only a higher one for 25. It found one for 1 of the 2 that had none.", "In 14 random cases with no spin in the narrower cells, VASP's r²SCAN+rVV10 gave the saddles' heights over their two ends within 0.008 eV of this program's on average (1.0% of their mean size), and 0.04 eV at worst."], "search": "The learned potential PET-MAD relaxed 124 starts, and then 64 changes to the lowest. Some were set aside, as it bonded to a spectator (19 starts); one of the slab's atoms left its site (2 starts). Another learned potential relaxed the lowest again. DFT relaxed 4 of the proposed structures.", "reaction": "CH3(g) → CH3*", "its_energy_eV": {"covered": {"rev-vdW-DF2": -1.41, "r²SCAN+rVV10": -1.38, "optB88-vdW": -1.46, "RPBE": -0.56, "range": "0.90 eV, 75% of their mean size (0.08 eV without RPBE)", "signs": "agree"}, "clean": {"rev-vdW-DF2": -2.35, "r²SCAN+rVV10": -2.12, "optB88-vdW": -2.38, "RPBE": -2.03}}, "rise_from_the_clean_face_eV": {"rev-vdW-DF2": 0.94, "r²SCAN+rVV10": 0.75, "optB88-vdW": 0.92, "RPBE": 1.48, "range": "0.73 eV, 71% of their mean size (0.19 eV without RPBE)", "signs": "agree"}, "in_rev-vdW-DF2": {"bonded": "C to 1 Al", "bonded_on_the_clean_face": "C to 1 Al", "bonds_to_the_slab_Å": {"C1–Al(s)": [1.99]}, "own_bonds_Å": {"C1–H2": 1.1, "C1–H3": 1.1, "C1–H4": 1.1}, "bader_charge_e": -0.62, "bader_charges_e": {"C1": -0.7, "H2": 0.03, "H3": 0.03, "H4": 0.02}, "work_function_eV": {"the_layer_alone": 6.66, "with_it": 6.17}, "to_the_nearest_spectators_Å": ["H3–F(l) 2.42", "H2–F(l) 2.43", "H4–F(l) 2.64"], "structure_Å": "C1 0.00 0.00 1.27; H2 -0.03 -1.03 1.65; H3 0.93 0.45 1.65; H4 -0.86 0.55 1.68; Al(s) 0.00 0.00 -0.73; F(l) 2.91 1.39 0.62; F(l) -0.17 -3.23 0.62; F(l) -3.27 0.69 0.62"}, "notes_on_the_results": {"doubts": ["CH3*, with the layer, moves an atom of the slab by about 0.96 Å, so it doesn't simply lie on the face as that was cut."]}, "run_times": ["a search for a fragment's layers with the learned potential PET-MAD (109 atoms): 2,915 s on 16 vCPUs (AMD EPYC).", "anneals by molecular dynamics, and relaxations with a learned potential, and not DFT (98 atoms): 119 s on one shared H100.", "relaxations with a learned potential, and not DFT, 2 runs (98 to 102 atoms): 1 s each on one shared H100.", "rev-vdW-DF2 relaxation of a slab in our DFT code, 9 runs (98 to 102 atoms): 76 to 220 s each on 16 vCPUs (AMD EPYC, Intel Xeon).", "rev-vdW-DF2 single point on a slab in our DFT code, with a search for lower electronic states, 3 runs (98 to 102 atoms): 24 to 885 s each on 16 vCPUs (AMD EPYC, Intel Xeon).", "a search for a fragment's poses with the learned potential PET-MAD (88 atoms): 96 s on 16 vCPUs (Intel Xeon).", "a search for a fragment's poses among spectators with the learned potential PET-MAD (102 atoms): 715 s on 16 vCPUs (Intel Xeon).", "r²SCAN+rVV10 single point on a slab in our DFT code, with a search for lower electronic states, 2 runs (98 to 102 atoms): 168 to 472 s each on 16 vCPUs (AMD EPYC, Intel Xeon).", "optB88-vdW single point on a slab in our DFT code, with a search for lower electronic states, 2 runs (98 to 102 atoms): 41 to 58 s each on 16 vCPUs (AMD EPYC).", "RPBE single point on a slab in our DFT code, with a search for lower electronic states, 2 runs (98 to 102 atoms): 36 to 45 s each on 16 vCPUs (AMD EPYC).", "rev-vdW-DF2 force constants of an adsorbate by finite differences in our DFT code (102 atoms): 349 s on 16 vCPUs (AMD EPYC)."]}